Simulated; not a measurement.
{"formula": "TiGeO4", "space_group": "I-4m2", "property": "Seebeck coefficient against doping and temperature", "of": {"carriers": "holes"}, "method": {"name": "Boltzmann equation at a constant relaxation time, on r²SCAN's bands with spin–orbit coupling", "program": "The DFT code and BoltzTraP2 26.3.1", "known_error": "In our only tests with gaps over 1 eV in r²SCAN, on three oxides and TiCoSb, whose gaps reach 2.2 eV, it fell short of all 14 measured coefficients, typically by a third."}, "notes": ["BoltzTraP2 interpolated the bands from 145 k-points that symmetry leaves distinct, and misses further points near the edges by about 1 meV.", "Each mass is that of one parabolic band with as many holes and the same conductivity or Seebeck coefficient.", "The values without an axis are for grains of all orientations side by side.", "While one sign of carrier conducts, the coefficient depends on how the relaxation time changes with energy, and not on its length. The second set of values has scattering in proportion to the density of states, which in doped crystals missed measurements by more, nearly always falling short, and sometimes had the wrong sign.", "Doping only moves the Fermi level in the static crystal's bands, which is crude at 10²¹ per cm³. Phonon drag and polarons are left out, and whether the crystal can be so doped or so heated isn't calculated.", "The remaining notes are on the crystal's structure and ground state.", "The gap in r²SCAN is typically 20 to 30% too narrow, by our tests."], "caution": "Some of these results are doubtful; see the notes after them.", "values": {"net_doping_per_cm3": [1e+18, 1e+19, 1e+20, 1e+21], "seebeck_coefficient_microvolt_per_K": {"300 K": [656, 458, 268, 124], "600 K": [796, 598, 402, 225], "900 K": [870, 672, 474, 284]}, "seebeck_coefficient_with_scattering_by_density_of_states_microvolt_per_K": {"300 K": [566, 369, 180, 40], "600 K": [695, 497, 302, 137], "900 K": [780, 582, 386, 207]}, "seebeck_coefficient_by_axis_microvolt_per_K": {"a": {"300 K": [672, 474, 285, 141], "600 K": [813, 615, 419, 237], "900 K": [879, 680, 483, 290]}, "c": {"300 K": [615, 417, 222, 45], "600 K": [714, 516, 320, 141], "900 K": [801, 603, 407, 226]}}, "conductivity_over_relaxation_time_1e18_per_ohm_m_s": {"300 K": [0.0094, 0.094, 0.89, 6.5], "600 K": [0.0066, 0.065, 0.65, 5.9], "900 K": [0.0059, 0.059, 0.59, 5.8]}, "conductivity_over_relaxation_time_by_axis_1e18_per_ohm_m_s": {"a": {"300 K": [0.01, 0.1, 0.98, 8.0], "600 K": [0.0082, 0.082, 0.81, 7.8], "900 K": [0.0079, 0.079, 0.79, 7.8]}, "c": {"300 K": [0.0079, 0.079, 0.72, 3.5], "600 K": [0.0033, 0.033, 0.32, 2.2], "900 K": [0.0021, 0.021, 0.2, 1.7]}}, "fermi_level_below_the_valence_band_top_eV": {"300 K": [-0.13, -0.07, -0.01, 0.08], "600 K": [-0.34, -0.22, -0.1, 0.03], "900 K": [-0.57, -0.39, -0.21, -0.02]}, "conductivity_mass_in_electron_masses": {"300 K": [3.0, 3.0, 3.2, 4.3], "600 K": [4.3, 4.3, 4.4, 4.8], "900 K": [4.7, 4.7, 4.8, 4.9]}, "seebeck_mass_in_electron_masses": {"300 K": [3.5, 3.5, 3.6, 4.7], "600 K": [5.2, 5.2, 5.3, 6.0], "900 K": [6.1, 6.2, 6.2, 6.4]}, "highest_power_factor_over_relaxation_time_1e10_W_per_m_K2_s": {"300 K": 10, "600 K": 30, "900 K": 47}, "doping_at_that_power_factor_per_cm3": {"300 K": 1e+21, "600 K": 1e+21, "900 K": 1e+21}, "seebeck_coefficient_at_that_power_factor_microvolt_per_K": {"300 K": 124, "600 K": 225, "900 K": 284}, "gap_of_these_bands_eV": 2.82}, "structure": {"cell": {"a": 3.702, "c": 9.611}, "sites": [["Ti", "2a", 0, 0, 0], ["Ge", "2c", 0, 0.5, 0.25], ["O", "4e", 0, 0, 0.2089], ["O", "4f", 0, 0.5, 0.0539]], "relaxed_in": "r²SCAN", "starting_structure": "a calculated one from the Alexandria database"}, "ground_state": {"method": "r²SCAN", "program": "dft", "energy_above_hull_meV_per_atom": 57, "magnetic_order": "none"}, "notes_on_the_results": {"notes": ["The bands have a gap of 2.82 eV, against a gap of 2.83 eV without spin–orbit coupling.", "Within 0.3 eV of their top, the valence bands have maxima at the zone-boundary point k = (0.5, 0.5, 0.5) (2 valleys) and at the zone-boundary point k = (0, 0, 1) (one valley, shared by 2 bands, 0.23 eV lower). Here k is in the reciprocal axes of the conventional cell. Valleys with a barrier of under 15 meV between them count as one.", "The highest power factor is sought among the dopings of 10¹⁷ to 10²¹ per cm³ that give the coefficient the carriers' own sign, and leave the Fermi level within 0.5 eV of the gap. At 300, 600 and 900 K it is still rising at one of those limits."]}, "run_times": {"this_property": ["r²SCAN+SOC single point with band energies, 2 runs (6 atoms, 147 k-points): 7 s (bands at 7 k-points) and 16 s (bands at 65 k-points) on 4 vCPUs (Intel Xeon).", "r²SCAN+SOC single point with band energies (6 atoms, 147 k-points, bands at 113 k-points): 6 s on 16 vCPUs (Intel Xeon).", "BoltzTraP2, band interpolation and Boltzmann transport (6 atoms, 12 bands, 145 irreducible k-points): 11 s on 4 vCPUs (Intel Xeon).", "BoltzTraP2, band interpolation and search for valleys (6 atoms, 12 bands, 145 irreducible k-points): 4 s on 4 vCPUs (Intel Xeon).", "Together these used 4.1 vCPU-minutes."]}}